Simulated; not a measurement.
{"series": "Responses to fields and strains: ZrO2 with 2 Ce on cation sites, in a cell of 32 formula units, stress-free", "what_changes": "the dopants' arrangement", "about": "These values are gathered from the members' own records, and the series may have further members that aren't given here. A pair of members is compared in the methods that have both. The methods disagree on it if two put it in opposite orders, each by more than any stated margin, and it's otherwise too close to tell if one is within that margin. Signs are counted likewise. A percentage is null where the mean size is within the margin. Agreement between methods doesn't show that they're right.", "quantities": [{"quantity": "the polar phase's mean static permittivity", "methods_and_checks": ["DFT, for one domain at 0 K, from structures that the learned potential PET-MAD proposed. Each functional has its own relaxations. Against measurements, the static permittivity of stress-free cells in r²SCAN+rVV10 had errors of −31 to +145% (8 values) in HfO2 and its alloys and −11 to +27% (6 values) in ZrO2 and its alloys."], "members": [{"member": "in quasi-random arrangement 1", "r²SCAN+rVV10": 26.3, "r²SCAN": 27.2, "PBEsol": 27.8, "LDA": 26.0, "HSE06": 26.1}, {"member": "in quasi-random arrangement 2", "r²SCAN+rVV10": 26.3, "r²SCAN": 27.1, "PBEsol": 27.7, "LDA": 25.9, "HSE06": 26.0}, {"member": "in quasi-random arrangement 3", "r²SCAN+rVV10": 26.4, "r²SCAN": 27.2, "PBEsol": 27.8, "LDA": 26.0, "HSE06": 26.1}, {"member": "filling adjacent cation planes in turn, normal to the polar phase's b axis", "r²SCAN+rVV10": 26.4, "r²SCAN": 27.3, "PBEsol": 27.9, "LDA": 26.1, "HSE06": 26.2}, {"member": "filling adjacent cation planes in turn, normal to the polar phase's c axis", "r²SCAN+rVV10": 26.6, "r²SCAN": 27.5, "PBEsol": 28.0, "LDA": 26.3, "HSE06": 26.3}], "agreement": {"margin": 0.3, "all methods": {"on_each_member's_sign": {"agree": 5, "disagree": 0}, "on_each_pair's_order": {"agree": 0, "disagree": 0, "too_close_to_tell": 10}}, "r²SCAN against r²SCAN+rVV10": {"on_each_member's_sign": {"agree": 5, "disagree": 0}, "on_each_pair's_order": {"agree": 0, "disagree": 0, "too_close_to_tell": 10}, "mean_difference": 0.86, "mean_absolute_difference_as_percent_of_the_mean_size": 3.3, "mean_absolute_difference_in_changes_between_members_as_percent_of_their_mean_size": null}, "PBEsol against r²SCAN+rVV10": {"on_each_member's_sign": {"agree": 5, "disagree": 0}, "on_each_pair's_order": {"agree": 0, "disagree": 0, "too_close_to_tell": 10}, "mean_difference": 1.44, "mean_absolute_difference_as_percent_of_the_mean_size": 5.5, "mean_absolute_difference_in_changes_between_members_as_percent_of_their_mean_size": null}, "LDA against r²SCAN+rVV10": {"on_each_member's_sign": {"agree": 5, "disagree": 0}, "on_each_pair's_order": {"agree": 0, "disagree": 0, "too_close_to_tell": 10}, "mean_difference": -0.34, "mean_absolute_difference_as_percent_of_the_mean_size": 1.3, "mean_absolute_difference_in_changes_between_members_as_percent_of_their_mean_size": null}, "HSE06 against r²SCAN+rVV10": {"on_each_member's_sign": {"agree": 5, "disagree": 0}, "on_each_pair's_order": {"agree": 0, "disagree": 0, "too_close_to_tell": 10}, "mean_difference": -0.26, "mean_absolute_difference_as_percent_of_the_mean_size": 1.0, "mean_absolute_difference_in_changes_between_members_as_percent_of_their_mean_size": null}}}, {"quantity": "the polar phase's e33, in C/m²", "methods_and_checks": ["DFT, for one domain at 0 K, from structures that the learned potential PET-MAD proposed. Each functional has its own relaxations. Signs are for an axis along the polarisation, as counted from the fluorite structure. This quantity wasn't checked against measurements in HfO2 or ZrO2."], "members": [{"member": "in quasi-random arrangement 1", "r²SCAN+rVV10": -1.78, "r²SCAN": -1.57, "PBEsol": -1.66, "LDA": -1.9, "HSE06": -1.48}, {"member": "in quasi-random arrangement 2", "r²SCAN+rVV10": -1.76, "r²SCAN": -1.55, "PBEsol": -1.64, "LDA": -1.88, "HSE06": -1.46}, {"member": "in quasi-random arrangement 3", "r²SCAN+rVV10": -1.79, "r²SCAN": -1.57, "PBEsol": -1.67, "LDA": -1.92, "HSE06": -1.47}, {"member": "filling adjacent cation planes in turn, normal to the polar phase's b axis", "r²SCAN+rVV10": -1.88, "r²SCAN": -1.65, "PBEsol": -1.76, "LDA": -2.03, "HSE06": -1.56}, {"member": "filling adjacent cation planes in turn, normal to the polar phase's c axis", "r²SCAN+rVV10": -1.85, "r²SCAN": -1.62, "PBEsol": -1.72, "LDA": -2.0, "HSE06": -1.5}], "agreement": {"margin": 0.015, "all methods": {"on_each_member's_sign": {"agree": 5, "disagree": 0}, "on_each_pair's_order": {"agree": 8, "disagree": 0, "too_close_to_tell": 2}}, "r²SCAN against r²SCAN+rVV10": {"on_each_member's_sign": {"agree": 5, "disagree": 0}, "on_each_pair's_order": {"agree": 9, "disagree": 0, "too_close_to_tell": 1}, "mean_difference": 0.22, "mean_absolute_difference_as_percent_of_the_mean_size": 12.1, "mean_absolute_difference_in_changes_between_members_as_percent_of_their_mean_size": 19.4}, "PBEsol against r²SCAN+rVV10": {"on_each_member's_sign": {"agree": 5, "disagree": 0}, "on_each_pair's_order": {"agree": 9, "disagree": 0, "too_close_to_tell": 1}, "mean_difference": 0.122, "mean_absolute_difference_as_percent_of_the_mean_size": 6.7, "mean_absolute_difference_in_changes_between_members_as_percent_of_their_mean_size": 6.5}, "LDA against r²SCAN+rVV10": {"on_each_member's_sign": {"agree": 5, "disagree": 0}, "on_each_pair's_order": {"agree": 9, "disagree": 0, "too_close_to_tell": 1}, "mean_difference": -0.134, "mean_absolute_difference_as_percent_of_the_mean_size": 7.4, "mean_absolute_difference_in_changes_between_members_as_percent_of_their_mean_size": 29.0}, "HSE06 against r²SCAN+rVV10": {"on_each_member's_sign": {"agree": 5, "disagree": 0}, "on_each_pair's_order": {"agree": 8, "disagree": 0, "too_close_to_tell": 2}, "mean_difference": 0.318, "mean_absolute_difference_as_percent_of_the_mean_size": 17.5, "mean_absolute_difference_in_changes_between_members_as_percent_of_their_mean_size": 38.7}}}, {"quantity": "the polar phase's d33 with its plane clamped, in pm/V", "methods_and_checks": ["DFT, for one domain at 0 K, from structures that the learned potential PET-MAD proposed. Each functional has its own relaxations. Signs are for an axis along the polarisation, as counted from the fluorite structure. This quantity wasn't checked against measurements in HfO2 or ZrO2."], "members": [{"member": "in quasi-random arrangement 1", "r²SCAN+rVV10": -4.87, "r²SCAN": -4.22, "PBEsol": -4.66, "LDA": -5.19, "HSE06": -3.79}, {"member": "in quasi-random arrangement 2", "r²SCAN+rVV10": -4.8, "r²SCAN": -4.14, "PBEsol": -4.57, "LDA": -5.11, "HSE06": -3.72}, {"member": "in quasi-random arrangement 3", "r²SCAN+rVV10": -4.87, "r²SCAN": -4.2, "PBEsol": -4.66, "LDA": -5.21, "HSE06": -3.75}, {"member": "filling adjacent cation planes in turn, normal to the polar phase's b axis", "r²SCAN+rVV10": -5.21, "r²SCAN": -4.51, "PBEsol": -5.0, "LDA": -5.67, "HSE06": -4.02}, {"member": "filling adjacent cation planes in turn, normal to the polar phase's c axis", "r²SCAN+rVV10": -5.07, "r²SCAN": -4.33, "PBEsol": -4.81, "LDA": -5.45, "HSE06": -3.82}], "agreement": {"margin": 0.05, "all methods": {"on_each_member's_sign": {"agree": 5, "disagree": 0}, "on_each_pair's_order": {"agree": 7, "disagree": 0, "too_close_to_tell": 3}}, "r²SCAN against r²SCAN+rVV10": {"on_each_member's_sign": {"agree": 5, "disagree": 0}, "on_each_pair's_order": {"agree": 9, "disagree": 0, "too_close_to_tell": 1}, "mean_difference": 0.684, "mean_absolute_difference_as_percent_of_the_mean_size": 13.8, "mean_absolute_difference_in_changes_between_members_as_percent_of_their_mean_size": 21.6}, "PBEsol against r²SCAN+rVV10": {"on_each_member's_sign": {"agree": 5, "disagree": 0}, "on_each_pair's_order": {"agree": 9, "disagree": 0, "too_close_to_tell": 1}, "mean_difference": 0.224, "mean_absolute_difference_as_percent_of_the_mean_size": 4.5, "mean_absolute_difference_in_changes_between_members_as_percent_of_their_mean_size": 11.8}, "LDA against r²SCAN+rVV10": {"on_each_member's_sign": {"agree": 5, "disagree": 0}, "on_each_pair's_order": {"agree": 9, "disagree": 0, "too_close_to_tell": 1}, "mean_difference": -0.362, "mean_absolute_difference_as_percent_of_the_mean_size": 7.3, "mean_absolute_difference_in_changes_between_members_as_percent_of_their_mean_size": 35.3}, "HSE06 against r²SCAN+rVV10": {"on_each_member's_sign": {"agree": 5, "disagree": 0}, "on_each_pair's_order": {"agree": 7, "disagree": 0, "too_close_to_tell": 3}, "mean_difference": 1.14, "mean_absolute_difference_as_percent_of_the_mean_size": 23.0, "mean_absolute_difference_in_changes_between_members_as_percent_of_their_mean_size": 44.1}}}, {"quantity": "the tetragonal phase's mean static permittivity", "methods_and_checks": ["DFT, for one domain at 0 K, from structures that the learned potential PET-MAD proposed. Each functional has its own relaxations. Against measurements, the static permittivity of stress-free cells in r²SCAN+rVV10 had errors of −31 to +145% (8 values) in HfO2 and its alloys and −11 to +27% (6 values) in ZrO2 and its alloys."], "members": [{"member": "in quasi-random arrangement 1", "r²SCAN+rVV10": 47.3, "r²SCAN": 55.5, "PBEsol": 49.5, "LDA": 38.8, "HSE06": 51.6}, {"member": "in quasi-random arrangement 2", "r²SCAN+rVV10": 48.7, "r²SCAN": 57.8, "PBEsol": 51.3, "LDA": 39.9, "HSE06": 53.3}, {"member": "in quasi-random arrangement 3", "r²SCAN+rVV10": 47.3, "r²SCAN": 55.5, "PBEsol": 49.5, "LDA": 38.8, "HSE06": 51.6}, {"member": "filling adjacent cation planes in turn, normal to the polar phase's b axis", "r²SCAN+rVV10": 47.7, "r²SCAN": 56.4, "PBEsol": 50.0, "LDA": 39.1, "HSE06": 52.4}, {"member": "filling adjacent cation planes in turn, normal to the polar phase's c axis", "r²SCAN+rVV10": 47.7, "r²SCAN": 55.9, "PBEsol": 50.0, "LDA": 39.3, "HSE06": 52.0}], "agreement": {"margin": 0.4, "all methods": {"on_each_member's_sign": {"agree": 5, "disagree": 0}, "on_each_pair's_order": {"agree": 4, "disagree": 0, "too_close_to_tell": 6}}, "r²SCAN against r²SCAN+rVV10": {"on_each_member's_sign": {"agree": 5, "disagree": 0}, "on_each_pair's_order": {"agree": 4, "disagree": 0, "too_close_to_tell": 6}, "mean_difference": 8.48, "mean_absolute_difference_as_percent_of_the_mean_size": 17.8, "mean_absolute_difference_in_changes_between_members_as_percent_of_their_mean_size": 71.9}, "PBEsol against r²SCAN+rVV10": {"on_each_member's_sign": {"agree": 5, "disagree": 0}, "on_each_pair's_order": {"agree": 4, "disagree": 0, "too_close_to_tell": 6}, "mean_difference": 2.32, "mean_absolute_difference_as_percent_of_the_mean_size": 4.9, "mean_absolute_difference_in_changes_between_members_as_percent_of_their_mean_size": 28.1}, "LDA against r²SCAN+rVV10": {"on_each_member's_sign": {"agree": 5, "disagree": 0}, "on_each_pair's_order": {"agree": 4, "disagree": 0, "too_close_to_tell": 6}, "mean_difference": -8.56, "mean_absolute_difference_as_percent_of_the_mean_size": 17.9, "mean_absolute_difference_in_changes_between_members_as_percent_of_their_mean_size": 28.1}, "HSE06 against r²SCAN+rVV10": {"on_each_member's_sign": {"agree": 5, "disagree": 0}, "on_each_pair's_order": {"agree": 4, "disagree": 0, "too_close_to_tell": 6}, "mean_difference": 4.44, "mean_absolute_difference_as_percent_of_the_mean_size": 9.3, "mean_absolute_difference_in_changes_between_members_as_percent_of_their_mean_size": 34.4}}}, {"quantity": "the monoclinic phase's mean static permittivity", "methods_and_checks": ["DFT, for one domain at 0 K, from structures that the learned potential PET-MAD proposed. Each functional has its own relaxations. Against measurements, the static permittivity of stress-free cells in r²SCAN+rVV10 had errors of −31 to +145% (8 values) in HfO2 and its alloys and −11 to +27% (6 values) in ZrO2 and its alloys."], "members": [{"member": "in quasi-random arrangement 1", "r²SCAN+rVV10": 20.7, "r²SCAN": 20.9, "PBEsol": 21.5, "LDA": 20.3, "HSE06": 20.0}, {"member": "in quasi-random arrangement 2", "r²SCAN+rVV10": 20.7, "r²SCAN": 21.0, "PBEsol": 21.5, "LDA": 20.3, "HSE06": 20.0}, {"member": "in quasi-random arrangement 3", "r²SCAN+rVV10": 20.6, "r²SCAN": 20.9, "PBEsol": 21.5, "LDA": 20.3, "HSE06": 20.0}, {"member": "filling adjacent cation planes in turn, normal to the polar phase's b axis", "r²SCAN+rVV10": 20.7, "r²SCAN": 21.0, "PBEsol": 21.5, "LDA": 20.3, "HSE06": 20.1}, {"member": "filling adjacent cation planes in turn, normal to the polar phase's c axis", "r²SCAN+rVV10": 20.7, "r²SCAN": 20.9, "PBEsol": 21.5, "LDA": 20.3, "HSE06": 20.0}], "agreement": {"margin": 0.2, "all methods": {"on_each_member's_sign": {"agree": 5, "disagree": 0}, "on_each_pair's_order": {"agree": 0, "disagree": 0, "too_close_to_tell": 10}}, "r²SCAN against r²SCAN+rVV10": {"on_each_member's_sign": {"agree": 5, "disagree": 0}, "on_each_pair's_order": {"agree": 0, "disagree": 0, "too_close_to_tell": 10}, "mean_difference": 0.26, "mean_absolute_difference_as_percent_of_the_mean_size": 1.3, "mean_absolute_difference_in_changes_between_members_as_percent_of_their_mean_size": null}, "PBEsol against r²SCAN+rVV10": {"on_each_member's_sign": {"agree": 5, "disagree": 0}, "on_each_pair's_order": {"agree": 0, "disagree": 0, "too_close_to_tell": 10}, "mean_difference": 0.82, "mean_absolute_difference_as_percent_of_the_mean_size": 4.0, "mean_absolute_difference_in_changes_between_members_as_percent_of_their_mean_size": null}, "LDA against r²SCAN+rVV10": {"on_each_member's_sign": {"agree": 5, "disagree": 0}, "on_each_pair's_order": {"agree": 0, "disagree": 0, "too_close_to_tell": 10}, "mean_difference": -0.38, "mean_absolute_difference_as_percent_of_the_mean_size": 1.8, "mean_absolute_difference_in_changes_between_members_as_percent_of_their_mean_size": null}, "HSE06 against r²SCAN+rVV10": {"on_each_member's_sign": {"agree": 5, "disagree": 0}, "on_each_pair's_order": {"agree": 0, "disagree": 0, "too_close_to_tell": 10}, "mean_difference": -0.66, "mean_absolute_difference_as_percent_of_the_mean_size": 3.2, "mean_absolute_difference_in_changes_between_members_as_percent_of_their_mean_size": null}}}]}